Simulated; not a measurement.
{"formula": "Sc6VBi2", "space_group": "P-62m", "property": "magnetic moments under pressure", "method": {"name": "r²SCAN, from cells of slightly less and more volume with the shape and atoms relaxed, at 0 K", "program": "dft", "known_error": "In our tests of r²SCAN on three strongly magnetic metals, the net moment's fall with pressure was within 12% of the measured one in two of them, but three times too small in YFe₂, and in 29 crystals whose d ln m/d ln V was 1 or more, another meta-GGA found no magnetic order in half, and typically differed by a factor of two in the rest."}, "notes": ["The values leave out spin–orbit coupling.", "The remaining notes are on the crystal's structure and ground state.", "r²SCAN can give a metal moments that are too large, or that the real one lacks, and can choose the wrong order."], "values": {"log_moment_slope_with_log_volume": 1.12, "hydrostatic_bulk_modulus_GPa": 65.5}, "structure": {"cell": {"a": 7.791, "c": 4.088}, "sites": [["Sc", "3f", 0.3969, 0, 0], ["Sc", "3g", 0.7618, 0, 0.5], ["V", "1a", 0, 0, 0], ["Bi", "2d", "1/3", "2/3", 0.5]], "relaxed_in": "r²SCAN", "starting_structure": "a calculated one from the Alexandria database"}, "ground_state": {"method": "r²SCAN", "program": "dft", "energy_above_hull_meV_per_atom": 14, "magnetic_order": "ferrimagnetic"}, "notes_on_the_results": {"notes": ["With 2% less and more volume (steps of 0.02 in ln V), and the shape and atoms relaxed, in the same magnetic order, the pressure changes by +1.36 and −1.26 GPa, which is a bulk modulus of 65.5 GPa. Each 1% of volume changes a by 0.29% and c by 0.41%.", "The integral of the spin density's size, which is 0.63 μB per atom, changes by −2.32% when squeezed and by +2.17% when stretched, so d ln m/d ln V is 1.12. The net moment changes by +0.019 and −0.023 μB per formula unit."]}, "run_times": {"this_property": ["r²SCAN relaxation in a fixed cell, 5 runs (9 atoms, 588 k-points, spin-polarised): from 20 s (1 step) to 66 s (2 steps) on 16 vCPUs, summing to 4.0 min."]}}